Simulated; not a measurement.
{"formula": "Y2Pt3Zn", "space_group": "P6_3/mmc", "property": "plasma frequency and Fermi velocity", "method": {"name": "r²SCAN", "program": "The DFT code and BoltzTraP2 26.3.1", "known_error": "In our tests on 28 metals, its plasma frequencies missed the measured ones by 13% in the median and were mostly too high, most of all in the magnets Fe and FeSn, at 1.7 and 2.6 times the measured."}, "notes": ["BoltzTraP2 interpolated the bands from 1296 irreducible k-points. The sums over the Fermi surface are at 300 K, without spin–orbit coupling. The plasma frequency is Drude's, unscreened. All electrons are taken to have one mean free path λ, which isn't calculated. Correlations that make electrons heavier are left out."], "values": {"plasma_frequency_eV": 4.06, "rms_fermi_velocity_1e5_m_per_s": 5.21, "resistivity_times_mean_free_path_1e-16_ohm_m2": 16.3, "lowest_plasma_frequency_eV": 3.26, "highest_plasma_frequency_eV": 5.3, "resistivity_times_mean_free_path_along_best_axis_1e-16_ohm_m2": 10.2, "resistivity_times_mean_free_path_along_worst_axis_1e-16_ohm_m2": 23.1}, "structure": {"cell": {"a": 5.534, "c": 8.315}, "sites": [["Y", "4f", "1/3", "2/3", 0.0586], ["Pt", "6h", 0.8323, 0.6646, 0.25], ["Zn", "2a", 0, 0, 0]], "relaxed_in": "r²SCAN", "starting_structure": "a calculated one from the Alexandria database"}, "ground_state": {"method": "r²SCAN", "program": "dft", "energy_above_hull_meV_per_atom": 38, "magnetic_order": "none"}, "notes_on_the_results": {"notes": ["The plasma frequency is 3.26 eV in the ab plane and 5.30 along c, with a root mean square of 4.06. On their own k-mesh, these sums have 0.43 states per eV and atom at the Fermi level.", "The resistivity times λ is 23.1 × 10⁻¹⁶ Ω m² in the ab plane and 10.2 along c, with a harmonic mean of 16.3."]}, "run_times": {"this_property": ["r²SCAN single point with band energies (12 atoms, 245 k-points, bands at 48 k-points): 18 s on 4 vCPUs (AMD EPYC).", "r²SCAN single point with band energies, 9 runs (12 atoms, 245 k-points): from 7 s (bands at 198 k-points) to 21 s (bands at 648 k-points) on 16 vCPUs (AMD EPYC), summing to 2.1 min.", "BoltzTraP2, band interpolation and Boltzmann transport, 5 runs (12 atoms, 12 bands): from 5 s (48 irreducible k-points) to 23 s (1,296 irreducible k-points) on 4 vCPUs (AMD EPYC), summing to 50 s.", "Together these used 38 vCPU-minutes."]}}